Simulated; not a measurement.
{"formula": "Bi4Si3O12", "space_group": "I-43d", "property": "effective masses", "method": {"name": "r²SCAN without spin–orbit coupling or phonons, as the bare bands' conductivity masses, averaged over each edge's carriers at 300 K", "program": "The DFT code and BoltzTraP2 26.3.1", "known_error": "Without spin–orbit coupling, masses in compounds of Tl, Pb, Bi, Po or At can be far off, and in our tests on two lead chalcogenides were about four times the measured ones or more."}, "notes": ["The distance to the next band is the least at one k-point, among the states within 0.1 eV of the edge.", "Spin–orbit coupling on its heavy atoms can change the masses markedly.", "Coordinates of k are in the reciprocal axes of the conventional cell.", "The remaining notes are on the crystal's structure and ground state.", "With spin–orbit coupling a gap in r²SCAN is usually too narrow, so it needn't be nearer the real one than the gap without."], "caution": "The crystal's structure or ground state is in some doubt; see the notes after the results.", "values": {"electron_mass_mₑ": 2.2, "electron_density_of_states_mass_mₑ": 7.9, "effective_density_of_conduction_states_at_300_K_per_cm3": 5.6e+20, "conduction_bottom_at": "near k = (0.53, 0, 0)", "distance_to_the_next_conduction_band_eV": 0.0, "hole_mass_mₑ": 1.8, "hole_density_of_states_mass_mₑ": 2.6, "effective_density_of_valence_states_at_300_K_per_cm3": 1.1e+20, "valence_top_at": "H", "distance_to_the_next_valence_band_eV": 0.0}, "structure": {"cell": {"a": 10.311}, "sites": [["Bi", "16c", 0.0839, 0.0839, 0.0839], ["Si", "12a", 0.375, 0, 0.25], ["O", "48e", 0.038, 0.1179, 0.6903]], "relaxed_in": "r²SCAN", "starting_structure": "a measured one from the Crystallography Open Database"}, "ground_state": {"method": "r²SCAN", "program": "dft", "energy_above_hull_meV_per_atom": 0, "magnetic_order": "none"}, "notes_on_the_results": {"notes": ["Two bands meet at the valence top.", "The remaining notes are on the crystal's structure and ground state.", "The ground state's band edges weren't searched for again with spin–orbit coupling, so its gap with that may be too wide.", "Without spin–orbit coupling, a wide gap in r²SCAN of an oxide of Bi is typically within about 10% of the measured edge of absorption."]}, "run_times": {"this_property": ["r²SCAN single point with band energies, 6 runs (38 atoms, 3×3×3 k-mesh): from 17 s (bands at 10 k-points) to 4.8 min (bands at 320 k-points) on 16 vCPUs, summing to 14 min.", "r²SCAN single point with band energies (38 atoms, 3×3×3 k-mesh, bands at 1 k-point): 15 s on 4 vCPUs (AMD EPYC).", "BoltzTraP2, band interpolation and Boltzmann transport (38 atoms, 12 bands, 280 irreducible k-points): 7 s on 4 vCPUs (AMD EPYC).", "Together these used 3.8 vCPU-hours."]}}